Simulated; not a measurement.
{"formula": "Cu2Au5Zn2", "space_group": "C2/m", "property": "orbital make-up of the electronic states", "method": {"name": "r²SCAN, with Löwdin's projections of the states", "program": "our DFT code", "known_error": "In our tests on 61 crystals, our DFT code and VASP agreed within 0.05 eV on a centre and 1 point on a share nine times in ten, but another choice of orbitals often changes a share by 10 to 60% of itself, and typically moves a centre by 0.1 eV, or by 0.3 for an early metal's d and 0.7 for a metal's p."}, "notes": ["Our DFT code projects the states on free atoms' orbitals, made orthogonal by Löwdin's method, and our own script averages over energy, so counts and shares are approximate.", "A shell's centre is the mean energy of the middle 80% of its filled states, over all its element's atoms, and its marks are the means around their 10% and 90% points. Its count includes its share of the bonds, so a formally empty shell has one too.", "In our tests against measurement (in arXiv:1505.05245 and arXiv:2007.11150), r²SCAN put the d states of Zn and Cd 1.6 to 3.2 eV too high.", "Energies are from the Fermi level, and states are counted down to −12 eV, or −17 for Zn 3d. A shell may have gaps between its marks, so its centre is a mean and needn't be a level. Weight in a distant band can pull a mark far out, and the centre too.", "Densities of states are of both spins, and are converged to about 5%, except beside narrow peaks and in dips. Those at the Fermi level are averaged over about 0.1 eV, so beside a steep edge they take in its tail.", "These states are calculated without spin–orbit coupling, which would split Au 5d."], "caution": "Some of these results are doubtful; see the notes after them.", "structure": {"cell": {"a": 12.879, "b": 4.374, "c": 5.318, "beta": 107.3}, "sites": [["Cu", "4i", 0.2066, 0, 0.2615], ["Au", "2a", 0, 0, 0], ["Au", "4i", 0.1736, 0, 0.7298], ["Au", "4i", 0.4071, 0, 0.615], ["Zn", "4i", 0.3829, 0, 0.0807]], "relaxed_in": "r²SCAN", "starting_structure": "a calculated one from the Alexandria database"}, "values": {"filled_shells": {"Cu 3d": {"electrons_per_atom": 9.8, "centre_eV": -2.62, "lower_mark_eV": -4.6, "upper_mark_eV": -1.9}, "Au 5d": {"electrons_per_atom": 9.8, "centre_eV": -4.69, "lower_mark_eV": -6.5, "upper_mark_eV": -2.8}, "Zn 3d": {"electrons_per_atom": 10.0, "centre_eV": -7.75, "lower_mark_eV": -8.0, "upper_mark_eV": -6.5}}, "states_at_the_fermi_level_per_eV_per_atom": 0.28, "mean_states_per_eV_per_atom_in_ranges_from_the_fermi_level": {"−1.5 to 0 eV": 0.31, "−0.3 to 0 eV": 0.29, "0 to 0.3 eV": 0.27, "0 to 1.5 eV": 0.26}, "shares_at_the_fermi_level_percent": {"Au 5d": 14, "Cu 3d": 8, "Zn 3d": 1, "the rest": 77}, "states_at_the_fermi_level_per_eV_per_atom_of_its_element": {"Cu 3d": 0.1, "Au 5d": 0.071, "Zn 3d": 0.007}}, "ground_state": {"method": "r²SCAN", "program": "our DFT code", "energy_above_hull_meV_per_atom": 25, "magnetic_order": "none"}, "notes_on_the_results": {"notes": ["Within 1.5 eV of the Fermi level the density of states, per eV and atom and averaged over about 0.1 eV, is highest (0.38) at −1.45 eV. Within 1.5 eV of the Fermi level it is lowest (0.25) at +1.20 eV.", "The rest of the states lies in shells that aren't named, such as most elements' outer s, or in no orbital, as between the atoms. At the Fermi level it is so large that the named shells are a poor description. Most metals' empty p shells aren't projected on, so their neighbours' counts and shares take in part of that weight."]}, "run_times": {"this_property": ["Our DFT code, r²SCAN single point with density of states (9 atoms, 567 k-points, 3,328-point k-mesh for the density of states): 63 s on 16 vCPUs (AMD EPYC)."]}}